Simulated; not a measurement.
{"formula": "LiCrS2", "space_group": "P-3m1", "property": "band gap", "method": {"name": "HSE06, without phonons or spin–orbit coupling", "program": "dft", "known_error": "In our tests on 44 magnetic insulators of 3d metals, HSE06 missed the measured gap, mostly an edge of absorption, by 0.7 eV on average, and was usually too wide."}, "notes": ["Whether the gap is direct is judged in the zone of the magnetic cell, which is 4 times as large as the crystal's primitive cell and folds its bands.", "HSE06 can open a false gap in a magnetic chalcogenide, pnictide or intermetallic compound of V, Cr, Fe, Co or Ni that is really a metal, or make a real gap far too wide: in one of our tests three times the measured one.", "The remaining notes are on the crystal's structure and ground state.", "r²SCAN can choose the wrong magnetic order, or give one to a crystal that really has none."], "caution": "The crystal's structure or ground state is in some doubt; see the notes after the results.", "values": {"band_gap_eV": 2.48, "gap_type": "indirect", "least_direct_gap_eV": 2.77}, "structure": {"cell": {"a": 3.479, "c": 6.01}, "sites": [["Li", "1a", 0, 0, 0], ["Cr", "1b", 0, 0, 0.5], ["S", "2d", "1/3", "2/3", 0.2762]], "relaxed_in": "r²SCAN", "starting_structure": "a measured one from the Crystallography Open Database"}, "ground_state": {"method": "r²SCAN", "program": "dft", "energy_above_hull_meV_per_atom": 0, "band_gap_eV": 1.84, "magnetic_order": "antiferromagnetic"}, "notes_on_the_results": {"notes": ["The remaining notes are on the crystal's structure and ground state.", "In its magnetic order, a distortion strains the crystal by up to 0.5% and shifts atoms by up to 0.03 Å, which is averaged out in the structure that is given."]}, "run_times": {"this_property": ["HSE06 single point with band energies (16 atoms, 36 k-points, bands at 8 k-points, spin-polarised): 37 s on 16 vCPUs (AMD EPYC)."]}}